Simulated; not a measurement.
{"formula": "Rb2CaPaTe4", "space_group": "P2/m", "property": "electric field gradients and quadrupole couplings", "method": {"name": "r²SCAN+rVV10", "program": "dft", "known_error": "In our tests on 74 crystals, none a known magnet or with a U, 83 quadrupole couplings lay typically 10% from the measured ones, but small ones can be far off, and in four salts with nearly degenerate d orbitals Fe's Mössbauer splittings were mostly 1.6 to 3 times too large."}, "notes": ["The gradients are for atoms at rest. Vzz is the tensor's principal value of largest size. A coupling is the size of eQVzz/h, for the isotope's tabulated quadrupole moment Q (Stone, IAEA, INDC(NDS)-0833, 2021). A site's number counts its element's sites in the structure's order.", "Spin–orbit coupling is left out, which can move the gradients at and beside Pa and Te. In our tests it moved some heavy elements' by next to nothing, and Bi's in Bi₂Se₃ by over half.", "The gradients are those of the magnetic state, whose order, uneven filling of the orbitals or slight distortion can give a site a gradient or an asymmetry that the structure's symmetry forbids. Where it makes a site's atoms differ, the largest is given. An NQR line leaves out the hyperfine field of that order, which would split it.", "The remaining notes are on the crystal's structure and ground state.", "Few compounds of Pa have been made, so a missing competing phase is likelier than usual.", "A partly filled 5f shell has several states in r²SCAN, and a calculation can end in one that is up to 0.1 eV per atom above the lowest, with another gap and another ranking of the magnetic orders.", "With moments on an open 5f shell, the gap in r²SCAN+rVV10 was typically one to two thirds of HSE06's in our tests, both without spin–orbit coupling, which may narrow them.", "With spin–orbit coupling a gap in r²SCAN+rVV10 is usually too narrow, so it needn't be nearer the real one than the gap without.", "r²SCAN+rVV10 can choose the wrong magnetic order, or give one to a crystal that really has none."], "caution": "The crystal's structure or ground state is in some doubt; see the notes after the results.", "values": {"sites": {"Rb1": {"Vzz_1e21_V_per_m2": -2.93, "asymmetry": 0.29, "Vzz_axis": "at 50° to its shortest bond (to Te)", "isotope": "87Rb", "quadrupole_coupling_size_MHz": 9.47, "highest_NQR_line_MHz": 4.8}, "Rb2": {"Vzz_1e21_V_per_m2": -3.44, "asymmetry": 0.33, "Vzz_axis": "at 47° to its shortest bond (to Te)", "isotope": "87Rb", "quadrupole_coupling_size_MHz": 11.1, "highest_NQR_line_MHz": 5.65}, "Ca": {"Vzz_1e21_V_per_m2": 0.58, "asymmetry": 0.1, "isotope": "43Ca", "quadrupole_coupling_size_MHz": 0.574, "highest_NQR_line_MHz": 0.123}, "Pa": {"Vzz_1e21_V_per_m2": null}, "Te1": {"Vzz_1e21_V_per_m2": -1.41, "asymmetry": 0.25}, "Te2": {"Vzz_1e21_V_per_m2": -4.52, "asymmetry": 0.34}}}, "structure": {"cell": {"a": 7.907, "b": 4.609, "c": 8.806, "beta": 107.46}, "sites": [["Rb", "1a", 0, 0, 0], ["Rb", "1e", 0.5, 0.5, 0], ["Ca", "1f", 0, 0.5, 0.5], ["Pa", "1g", 0.5, 0, 0.5], ["Te", "2m", 0.2451, 0, 0.7033], ["Te", "2n", 0.2728, 0.5, 0.2959]], "relaxed_in": "r²SCAN+rVV10", "starting_structure": "a calculated one from the Alexandria database"}, "ground_state": {"method": "r²SCAN+rVV10", "program": "dft", "energy_above_hull_meV_per_atom": 0, "magnetic_order": "antiferromagnetic"}, "notes_on_the_results": {"notes": ["In 10²¹ V/m², Vzz comes out as −13.7 (asymmetry 0.46) at Pa. That isn't given as a value, since the f shell may be partly filled, and this calculation can't be relied on for which of its orbitals are filled.", "The remaining notes are on the crystal's structure and ground state.", "The ground state's moments on protactinium are the spins alone, without the orbital moments that spin–orbit coupling brings. The real moments on protactinium, and their order, may be quite different, or they may vanish.", "The ground state's band edges weren't searched for again with spin–orbit coupling, so its gap with that may be too wide."]}, "run_times": {"this_property": ["r²SCAN+rVV10 single point with electric field gradients (32 atoms, 36 k-points, spin-polarised): 7.5 min on 16 vCPUs (Intel Xeon)."]}}